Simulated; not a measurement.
{"formula": "La3Ni2O6", "space_group": "I4/mmm", "property": "lattice thermal conductivity", "of": {"temperature_K": 300}, "method": {"name": "harmonic phonons by finite displacements in r²SCAN+U", "program": "Our DFT code for the forces and phonopy 4.13 for the interpolation, with our own scripts for the force constants and sums", "known_error": "In our tests of r²SCAN, 11 of 136 crystals with a measured structure had an imaginary mode, and in 7 crystals whose lowest mode was at 20i to 73i cm⁻¹, VASP's lay within 9 cm⁻¹ of it."}, "notes": ["The electrons are smeared by 0.15 eV, which weakens any anomaly that comes from the Fermi surface.", "r²SCAN can invent an imaginary mode in a magnetic metal: in our test it gave a stable ferromagnet (hcp Co) a large one, in two programs.", "The k-points can move a metal's low modes far: in our tests a denser mesh raised one by half in one metal, and made a large imaginary one real in another.", "The spectrum is that of this magnetic state, and weak moments that the real metal lacks could hide an instability.", "Wavevectors q are in the reciprocal axes of the conventional cell.", "The remaining notes are on the crystal's structure and ground state.", "r²SCAN+U can choose the wrong magnetic order, or give one to a crystal that really has none."], "caution": "Some of these results are doubtful; see the notes after them.", "values": {"conductivity_W_per_m_K": null}, "structure": {"cell": {"a": 3.961, "c": 19.421}, "sites": [["La", "2a", 0, 0, 0], ["La", "4e", 0, 0, 0.1838], ["Ni", "4e", 0, 0, 0.4169], ["O", "4d", 0, 0.5, 0.25], ["O", "8g", 0, 0.5, 0.0833]], "relaxed_in": "r²SCAN+U (U = 2.4 eV on Ni)", "starting_structure": "a measured one from the Crystallography Open Database"}, "ground_state": {"method": "r²SCAN+U", "program": "our DFT code", "energy_above_hull_meV_per_atom": 121, "magnetic_order": "ferromagnetic", "kind_of_order_is_decided_in_this_method": false}, "notes_on_the_results": {"notes": ["No conductivity was calculated, since the Boltzmann equation needs every phonon to be real.", "The imaginary modes weren't calculated again with more k-points, although too few can make one where the bands are steep.", "There are imaginary modes at 1 of the 4 wavevectors that were calculated. The lowest calculated mode is 511i cm⁻¹ at q = (1/2, 1/2, 0). It has 100% of its kinetic energy on O, and moves the atoms mostly perpendicular to c. O moves furthest. So the crystal, as calculated, would distort at 0 K.", "The remaining notes are on the crystal's structure and ground state.", "Started from a learned potential's guess instead, DFT relaxes the crystal into another form, with space group I4/mmm and 14.07 Å³ per atom, which is 30 meV per atom lower, and which the energy above the hull doesn't count.", "The lowest calculated mixture of competing phases rests on the fitted energy of Ni, with which that metal's compounds are usually off by 0.1 eV for each of its atoms, and seldom by over 0.3. Alloys and other metal-rich compounds of Ni are left out in r²SCAN+U, and one of them might lower the mixture.", "The magnetic order is undecided, since the lowest states are too close to rank with confidence.", "The Ni ions lie on a symmetry axis and, by a rough count from the net moment, may have their d level partly filled, and no run started from a Jahn–Teller distortion that alternates from ion to ion. So r²SCAN+U could have missed a gap that needs such a distortion, or an order of the orbitals or charges.", "The crystal comes out as a metal with its U, which suits insulators: a U favours moments, and an order of charges or orbitals that would open a gap can be missed."]}, "run_times": {"this_property": ["Our DFT code, r²SCAN+U single point (11 atoms, 512 k-points, spin-polarised): 20 s on 4 vCPUs (AMD EPYC).", "Our DFT code, r²SCAN+U single point, 32 runs (spin-polarised): from 45 s (11 atoms, 512 k-points) to 2.9 min (22 atoms, 256 k-points) on 16 vCPUs, summing to 61 min.", "phonopy, phonon spectrum and thermal properties from given force constants (11 atoms): 2 s on 4 vCPUs (AMD EPYC).", "phonopy, phonon density of states from given force constants (11 atoms): 2 s on 4 vCPUs (AMD EPYC).", "Together these used 16 vCPU-hours."]}}